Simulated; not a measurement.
{"title": "NH* → N* + H*, bridging neighbouring atoms of two dimers in one row (Ge and Ge) on Ge(001)-2×1", "sort": "decomposition of an adsorbed fragment", "process": "epitaxy on Ge from the vapour, or its doping, pretreatment or contamination", "equation": "NH* → N* + H*", "surface": "Ge(001)-2×1: rows of dimers, eight to a cell. It is clean but for the reacting site. The site is neighbouring atoms of two dimers in one row (Ge and Ge), which the group bridges. In the equation, * marks a group on the surface.", "series": [{"series": "decomposition of an adsorbed fragment, as the reaction changes (crystal: Ge; face: (001)-2×1; cover of the other sites: none; bridging neighbouring atoms of two dimers in one row (Ge and Ge))", "what_changes": "the reaction", "here": "NH* → N* + H*"}, {"series": "decomposition of an adsorbed fragment, as the crystal changes (reaction: NH* → N* + H*; face: (001)-2×1; cover of the other sites: none; site: neighbouring atoms of two dimers in one row, bridged)", "what_changes": "the crystal", "here": "Ge, bridging neighbouring atoms of two dimers in one row (Ge and Ge)"}, {"series": "decomposition of an adsorbed fragment, as the site changes (reaction: NH* → N* + H*; crystal: Ge; face: (001)-2×1; cover of the other sites: none)", "what_changes": "the site", "here": "bridging neighbouring atoms of two dimers in one row (Ge and Ge)"}], "method": {"slab": "The slab has 7 atomic layers, and was built at the bulk's r²SCAN+rVV10 lattice constants. Its lowest two layers are held, as is the underside's ending of H. The top's reconstruction and cover were chosen, and weren't tested against others. For this record DFT relaxed all but the 64 held atoms of the slab's 146 (Ge₁₁₂NH₃₃), in a periodic cell of 16.00 by 16.00 Å at 90° (2.56 nm²) that is 22.5 Å high.", "dft": "Plane-wave PAW DFT in our DFT code, with a cutoff of 510 eV (around which the plane waves fade out), the single k-point (0.25, 0.25), Gaussian smearing of 0.02 eV and a dipole correction. Structures were converged on r²SCAN+rVV10's own forces, to 0.03 eV/Å unless a doubt says otherwise, by our optimiser, in which a learned potential only chooses the next point. Each energy is then a single point with a search for lower electronic states, magnetic ones included. The values in HSE06-D3(BJ), rev-vdW-DF2 and RPBE are such single points on r²SCAN+rVV10's structures, and not those methods' own minima or saddles. RPBE has no dispersion term, so can put a state that dispersion binds, as it does a large adsorbed molecule, far too high.", "search": "Paths were searched with the potential PET-MAD (PET-MAD-S 1.6, learned from r²SCAN without spin), with D3(BJ) added. From 2 choices of reacting atoms it relaxed 114 poses with the bonds half made, tried to climb from 9 of them to saddles, and drove the bonds from 26 other starts, and found 2 paths, repeats included. 2 of the lowest paths were then tried in DFT. The record gives one that runs downhill from the gas if there is one, and otherwise the lowest, preferring those without side reactions. Each saddle has a negative curvature in DFT, and was followed down on both sides. A lower path, or another reaction altogether, may exist.", "zero_point_terms": "They are harmonic, from the vibrations of 8 atoms at and around the reacting bonds, with all the others held. Each is for r²SCAN+rVV10's own states, and needn't suit a method whose value is between others.", "warnings": "The optimiser's points go through the program's interface for dynamics, which can warn of a trajectory's energy whenever the search jumps to an unrelated structure. A real change of electronic state at a given structure shows against its single point, and is then listed as a doubt."}, "known_errors": ["This sort of step missed our check against measurements. Against a barrier that we estimated from the measured lifetime of SiH₃ on Si(001) and an assumed prefactor, with zero-point terms added and the lowest of our mechanisms, r²SCAN+rVV10 was 0.34 eV too low (36% of its size). On the same structures the error was 0.34 eV (37%) in HSE06-D3(BJ), 0.53 eV (56%) in rev-vdW-DF2, 0.40 eV (43%) in RPBE.", "In 94 random steps of this kind, a second search with two to four times the tries found a path more than 0.1 eV lower, or one with no barrier, in 6, where barriers averaged 1.0 eV. Six slower ones hadn't ended, and neither search can find a mechanism that wasn't among its routes.", "On our structures, mostly of non-metals, VASP's single points repeated 133 of r²SCAN+rVV10's barriers to 0.008 eV on average (1% of their mean size), and 159 reaction energies to 0.012 eV (1%). A finer k-mesh moved such values by under 0.01 eV on average (under 1%), and by 0.17 eV at most.", "Energies are electronic ones, extrapolated to no smearing, with no zero-point, thermal or entropy terms and no spin–orbit coupling. They hold for this slab and coverage, and the slab's size wasn't varied for this case."], "doubts": ["Some of these results are doubtful; see the notes after them."], "reacting_bonds": {"site_and_mechanism": "the group's H moves to a surface Ge atom that is bonded to its site", "bonds_to_form": ["H146–Ge16"], "bonds_to_break": ["N145–H146"]}, "outcome": "One saddle was found on the path.", "values": [{"quantity": "barrier", "definition": "The energy of the saddle less that of the surface before the step.", "eV": {"r²SCAN+rVV10": 2.32, "HSE06-D3(BJ)": 2.6, "rev-vdW-DF2": 2.18, "RPBE": 2.28}, "agreement": "The slab's 3 methods with dispersion span 0.42 eV, or 18% of r²SCAN+rVV10's value.", "zero_point_term_to_add_eV": {"r²SCAN+rVV10": -0.18}}, {"quantity": "reverse barrier", "definition": "The energy of the saddle less that of the path's end.", "eV": {"r²SCAN+rVV10": 1.34, "HSE06-D3(BJ)": 1.46, "rev-vdW-DF2": 1.13, "RPBE": 1.26}, "agreement": "The slab's 3 methods with dispersion span 0.33 eV, or 25% of r²SCAN+rVV10's value.", "zero_point_term_to_add_eV": {"r²SCAN+rVV10": -0.07}}, {"quantity": "reaction energy", "definition": "The energy of the path's end less that of the surface before the step. It's negative where the step releases energy. The product is the minimum in which this path ends, and may not be the lowest.", "eV": {"r²SCAN+rVV10": 0.98, "HSE06-D3(BJ)": 1.14, "rev-vdW-DF2": 1.04, "RPBE": 1.03}, "agreement": "The slab's 3 methods with dispersion agree on the sign, and span 0.16 eV, or 16% of r²SCAN+rVV10's value. RPBE, without dispersion, has the same sign as r²SCAN+rVV10.", "zero_point_term_to_add_eV": {"r²SCAN+rVV10": -0.11}}, {"quantity": "reaction energy to the lowest product found", "definition": "The same equation's energy, to the lowest product found, which DFT relaxed from a like state that this or another case had reached on the same face. This case's series take this value. In it Ge15 is bonded to N145, Ge16 and Ge31; Ge16 is bonded to H146, Ge28, Ge32 and Ge15; N145 is bonded to Ge11, Ge27 and Ge15; H146 is bonded to Ge16.", "eV": {"r²SCAN+rVV10": 0.69, "HSE06-D3(BJ)": 0.85, "rev-vdW-DF2": 0.42, "RPBE": 0.38}, "agreement": "The slab's 3 methods with dispersion agree on the sign, and span 0.43 eV, or 62% of r²SCAN+rVV10's value. RPBE, without dispersion, has the same sign as r²SCAN+rVV10."}], "rate_constants": {"about": "log₁₀ of rates in s⁻¹ over one saddle at one site, by harmonic transition-state theory. Each takes its method's energies, and r²SCAN+rVV10's quantum vibrations of the atoms that the zero-point terms cover, with those under 50 cm⁻¹ raised to that. The spread is that of the methods with dispersion. It isn't the whole error, since tunnelling, other paths, anharmonic motion and the other atoms' entropy are left out. None is given where a barrier is too low for the theory, or from a molecule that the method binds by under 3kT. They haven't been checked against measurements, and aren't rates of growth or etching.", "tables": [{"of": "From the surface before the step over the saddle.", "rates": [{"celsius": 300, "log10_per_second": {"r²SCAN+rVV10": -6.1, "HSE06-D3(BJ)": -8.5, "rev-vdW-DF2": -4.8, "RPBE": -5.7}, "spread_in_decades": 3.7}, {"celsius": 400, "log10_per_second": {"r²SCAN+rVV10": -3.2, "HSE06-D3(BJ)": -5.3, "rev-vdW-DF2": -2.1, "RPBE": -2.9}, "spread_in_decades": 3.2}, {"celsius": 500, "log10_per_second": {"r²SCAN+rVV10": -1.1, "HSE06-D3(BJ)": -2.9, "rev-vdW-DF2": -0.1, "RPBE": -0.8}, "spread_in_decades": 2.8}]}, {"of": "Backwards from the path's end over the saddle.", "rates": [{"celsius": 300, "log10_per_second": {"r²SCAN+rVV10": 1.6, "HSE06-D3(BJ)": 0.6, "rev-vdW-DF2": 3.5, "RPBE": 2.4}, "spread_in_decades": 2.9}, {"celsius": 400, "log10_per_second": {"r²SCAN+rVV10": 3.3, "HSE06-D3(BJ)": 2.4, "rev-vdW-DF2": 4.9, "RPBE": 4.0}, "spread_in_decades": 2.5}, {"celsius": 500, "log10_per_second": {"r²SCAN+rVV10": 4.6, "HSE06-D3(BJ)": 3.8, "rev-vdW-DF2": 5.9, "RPBE": 5.2}, "spread_in_decades": 2.1}]}]}, "states": {"about": "All of these are r²SCAN+rVV10's, unless a key names another method. An atom's number is its place in the cell, and a bonded neighbour is any atom within about 1.3 times the sum of the covalent radii, which at a saddle can be a mere contact. Energies count from the surface before the step, with any arriving gas far away. An imaginary wavenumber is from DFT's curvature along a direction that the optimiser's model gave, so its size is a lower limit. Stiff vibrations are the harmonic ones above 1300 cm⁻¹, of the atoms around the reacting bonds alone. Bader's charges are left out where their basins were doubtful, and on a slab with covalent bonds between like atoms, where their signs can mislead. Löwdin's are on another scale, and are too positive by the electrons that their orbitals miss, as their mean shows. A slab's gap and edges are those of the whole thin slab at its k-points, surface states and underside included, so they aren't the material's own. Those points omit Γ, so they can overstate even the slab's gap, and serve only to compare states. The dipole is the whole cell's, and is positive where its positive end is on top.", "in_order": [{"state": "the surface before the step", "is": "a minimum", "energy_eV": 0.0, "lengths_Å": {"H146–Ge16": 5.44, "N145–H146": 1.02}, "stiff_vibrations_per_cm": [3471], "bonded_neighbours_Å": {"Ge16": "Ge15 2.51, Ge32 2.53, Ge28 2.55", "N145": "H146 1.02, Ge11 1.83, Ge27 1.90", "H146": "N145 1.02"}, "loewdin_charges_e": {"Ge16": -0.08, "N145": -0.78, "H146": 0.32, "mean of all atoms": 0.03}, "gap_eV": {"r²SCAN+rVV10": 0.65, "HSE06-D3(BJ)": 0.99}, "band_edges_from_the_vacuum_eV": {"r²SCAN+rVV10": {"highest_filled": -5.06, "lowest_empty": -4.42}, "HSE06-D3(BJ)": {"highest_filled": -5.15, "lowest_empty": -4.17}}, "dipole_e_Å": -0.15}, {"state": "the path's start", "is": "a minimum", "energy_eV": -0.01, "lengths_Å": {"H146–Ge16": 3.68, "N145–H146": 1.02}}, {"state": "the saddle", "is": "a saddle", "energy_eV": 2.32, "lengths_Å": {"H146–Ge16": 1.69, "N145–H146": 1.8}, "angles_deg": {"N145–H146–Ge16": 131}, "imaginary_wavenumber_per_cm": 1076, "stiff_vibrations_per_cm": [1329], "bonded_neighbours_Å": {"Ge16": "H146 1.69, Ge15 2.46, Ge28 2.48, Ge32 2.56", "N145": "Ge11 1.78, Ge27 1.89", "H146": "Ge16 1.69"}, "loewdin_charges_e": {"Ge16": -0.02, "N145": -0.73, "H146": 0.1, "mean of all atoms": 0.03}, "gap_eV": {"r²SCAN+rVV10": 0.7, "HSE06-D3(BJ)": 1.05}, "dipole_e_Å": -0.18}, {"state": "the path's end", "is": "a minimum", "energy_eV": 0.98, "lengths_Å": {"H146–Ge16": 1.54, "N145–H146": 4.32}, "stiff_vibrations_per_cm": [2061], "bonded_neighbours_Å": {"Ge16": "H146 1.54, Ge32 2.45, Ge28 2.48, Ge15 2.48", "N145": "Ge11 1.75, Ge27 1.84", "H146": "Ge16 1.54"}, "loewdin_charges_e": {"Ge16": 0.12, "N145": -0.78, "H146": -0.01, "mean of all atoms": 0.03}, "gap_eV": {"r²SCAN+rVV10": 0.71, "HSE06-D3(BJ)": 1.07}, "dipole_e_Å": -0.18}]}, "structures": {"about": "Positions in Å of the reacting groups and the atoms that hold them, with the vacuum along +z. The slab is periodic in its plane, so two bonded atoms may be printed a cell apart. The minima and saddles are r²SCAN+rVV10's.", "the path's start": "Ge11 9.36 7.82 15.27; Ge15 9.07 12.29 14.88; Ge16 11.41 11.96 15.73; Ge27 8.04 10.25 14.02; Ge28 11.83 9.96 14.19; Ge32 11.93 13.87 14.15; N145 8.17 9.18 15.60; H146 8.51 9.78 16.36", "the saddle": "Ge11 9.51 8.05 15.46; Ge15 8.86 12.41 14.57; Ge16 11.09 11.75 15.40; Ge27 8.11 10.21 13.98; Ge28 11.85 9.82 14.03; Ge32 11.94 13.90 14.30; N145 8.74 9.64 15.67; H146 10.00 10.78 16.26", "the path's end": "Ge11 9.34 7.99 15.43; Ge15 8.87 12.25 14.83; Ge16 11.29 11.95 15.27; Ge27 8.03 10.16 13.99; Ge28 11.85 9.83 14.13; Ge32 11.96 14.00 14.09; N145 8.33 9.41 15.64; H146 11.58 12.01 16.77"}, "notes_on_the_results": {"doubts": ["As relaxed, the surface differs from the surface as it was built and described: it has gained 1 Ge–N bond and has lost 1 Ge–N bond.", "The program warned of the lowest product in HSE06-D3(BJ) (dispersion reference change)."]}, "run_times": ["relaxations with the learned potential PET-MAD and D3(BJ) (146 atoms): 43 s on 8 vCPUs (Intel Xeon).", "r²SCAN+rVV10 relaxation in our DFT code, with the learned potential PET-MAD choosing the steps, 4 runs (146 atoms): 109 to 454 s each on 16 vCPUs (AMD EPYC, AMD EPYC 9755).", "r²SCAN+rVV10 single point in our DFT code, with a search for lower electronic states, 7 runs (146 atoms): 192 to 446 s each on 16 vCPUs (AMD EPYC, AMD EPYC 9755, Intel Xeon, Intel Xeon 6975P-C).", "search for the step's paths with the learned potential PET-MAD and D3(BJ) (146 atoms): 6,028 s on 16 vCPUs (AMD EPYC).", "r²SCAN+rVV10 search for saddles and their ends in our DFT code, with the learned potential PET-MAD choosing the steps (146 atoms): 1,434 s on 16 vCPUs (AMD EPYC).", "rev-vdW-DF2 single point in our DFT code, with a search for lower electronic states, 2 runs (146 atoms): 158 to 303 s each on 16 vCPUs (AMD EPYC, AMD EPYC 9755).", "RPBE single point in our DFT code, with a search for lower electronic states, 2 runs (146 atoms): 124 to 300 s each on 16 vCPUs (AMD EPYC, AMD EPYC 9755).", "a run of our DFT code that needed more memory (146 atoms): 1,327 s on 16 vCPUs (AMD EPYC 9755).", "HSE06-D3(BJ) single point in our DFT code, with a search for lower electronic states, 2 runs (146 atoms): 36 to 37 s each on one H100.", "rev-vdW-DF2 single points on 2 structures in our DFT code, with a search for lower electronic states (146 atoms): 497 s on 16 vCPUs (Intel Xeon).", "RPBE single points on 2 structures in our DFT code, with a search for lower electronic states (146 atoms): 319 s on 16 vCPUs (Intel Xeon).", "HSE06-D3(BJ) single points on 2 structures in our DFT code, with a search for lower electronic states (146 atoms): 70 s on one H100.", "r²SCAN+rVV10 force constants by finite differences in our DFT code, 3 runs (146 atoms): 1,132 to 2,998 s each on 16 vCPUs (AMD EPYC, Intel Xeon).", "search for the lowest product with the learned potential PET-MAD and D3(BJ) (146 atoms): 471 s on 16 vCPUs (AMD EPYC)."]}